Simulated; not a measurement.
{"formula": "CaRh4In3", "space_group": "P4/mmm", "property": "orbital make-up of the electronic states", "method": {"name": "r²SCAN, with Löwdin's projections of the states", "program": "our DFT code", "known_error": "In our tests on 61 crystals, our DFT code and VASP agreed within 0.05 eV on a centre and 1 point on a share nine times in ten, but another choice of orbitals often changes a share by 10 to 60% of itself, and typically moves a centre by 0.1 eV, or by 0.3 for an early metal's d and 0.7 for a metal's p."}, "notes": ["Our DFT code projects the states on free atoms' orbitals, made orthogonal by Löwdin's method, and our own script averages over energy, so counts and shares are approximate.", "A shell's centre is the mean energy of the middle 80% of its filled states, over all its element's atoms, and its marks are the means around their 10% and 90% points. Its count includes its share of the bonds, so a formally empty shell has one too.", "Energies are from the Fermi level, and states are counted down to −12 eV, or −17 for In 5s and In 5p. A shell may have gaps between its marks, so its centre is a mean and needn't be a level. Weight in a distant band can pull a mark far out, and the centre too.", "Densities of states are of both spins, and are converged to about 5%, except beside narrow peaks and in dips. Those at the Fermi level are averaged over about 0.1 eV, so beside a steep edge they take in its tail.", "The rest of the states lies in shells that aren't named, such as most elements' outer s, or in no orbital, as between the atoms. Most metals' empty p shells aren't projected on, so their neighbours' counts and shares take in part of that weight.", "The empty d shell of Ca is projected on for the shares, and not for the counts.", "The d shell of Ca is wide enough to take in part of the neighbours' states, so its weight at the Fermi level can be too high.", "These states are calculated without spin–orbit coupling, which would split In 5p."], "values": {"filled_shells": {"Rh 4d": {"electrons_per_atom": 8.6, "centre_eV": -2.12, "lower_mark_eV": -3.8, "upper_mark_eV": -1.0}, "In 5s": {"electrons_per_atom": 1.1, "centre_eV": -6.4, "lower_mark_eV": -8.4, "upper_mark_eV": -3.2}, "In 5p": {"electrons_per_atom": 2.1, "centre_eV": -3.4, "lower_mark_eV": -6.7, "upper_mark_eV": -1.0}}, "states_at_the_fermi_level_per_eV_per_atom": 0.17, "mean_states_per_eV_per_atom_in_ranges_from_the_fermi_level": {"−1.5 to 0 eV": 1.02, "−0.3 to 0 eV": 0.25, "0 to 0.3 eV": 0.18, "0 to 1.5 eV": 0.39}, "shares_at_the_fermi_level_percent": {"Rh 4d": 56, "In 5p": 25, "Ca 3d": 7, "In 5s": 3, "the rest": 9}, "states_at_the_fermi_level_per_eV_per_atom_of_its_element": {"Ca 3d": 0.1, "Rh 4d": 0.19, "In 5s": 0.015, "In 5p": 0.11}}, "structure": {"cell": {"a": 4.568, "c": 6.521}, "sites": [["Ca", "1a", 0, 0, 0], ["Rh", "4i", 0, 0.5, 0.2643], ["In", "1b", 0, 0, 0.5], ["In", "1c", 0.5, 0.5, 0], ["In", "1d", 0.5, 0.5, 0.5]], "relaxed_in": "r²SCAN", "starting_structure": "a calculated one from the Alexandria database"}, "ground_state": {"method": "r²SCAN", "program": "our DFT code", "energy_above_hull_meV_per_atom": 0, "magnetic_order": "none"}, "notes_on_the_results": {"notes": ["Within 1.5 eV of the Fermi level the density of states, per eV and atom and averaged over about 0.1 eV, is highest (2.39) at −1.40 eV. It stays above half of that from −2.38 to −0.98 eV, which reaches beyond those 1.5 eV. Within 1.5 eV of the Fermi level it is lowest (0.17) at +0.05 eV."]}, "run_times": {"this_property": ["Our DFT code, r²SCAN single point with density of states, 2 runs (8 atoms, 384 k-points, 2,250-point k-mesh for the density of states): 14 to 15 s each on 16 vCPUs (AMD EPYC).", "Of these, the runs added for the analysis of the shells (methods run: r²SCAN) used 3.7 vCPU-minutes.", "Of these, the runs added for the analysis of the Fermi level (methods run: r²SCAN) used 4.0 vCPU-minutes.", "A calculation may also rest on runs that weren't added for it."]}}